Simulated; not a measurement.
{"formula": "Y4CoGe8", "space_group": "Pmm2", "property": "magnetic ground state among collinear orders", "method": {"name": "r²SCAN", "program": "dft", "known_error": "On metals of V to Ni other than oxides and halides in our tests, it told rightly whether a magnet has a net moment or is an antiferromagnet in 82 of 96, made strong magnets' net moments 14% too large on average, and gave moments to 13 of 22 that have no magnetic order. Its competing phases and elements may have used any of our builds. Put on one zero, their energies agreed within 0.13 meV per atom in nine of ten, but about one magnetic run in fifty ended in another state."}, "notes": ["The moments are spins alone, and a site's is that within a sphere whose radius is about 0.4 of its atom's shortest bond.", "r²SCAN puts the magnetic metals Cr, Fe and Co too low in energy beside many of their compounds, so one that has been made can seem unstable, most of all where that element is among its competing phases.", "Plain r²SCAN's moments in the antiferromagnetic metals that we tested were about right where the measured ones are large, but 1 to 2 μB too high where those are about 2 μB or less. Plain r²SCAN also gives moments, small or large, to many metals that have no magnetic order."], "caution": "Some of these results are doubtful; see the notes after them.", "structure": {"cell": {"a": 3.967, "b": 4.08, "c": 16.257}, "sites": [["Y", "1a", 0, 0, 0], ["Y", "1b", 0, 0.5, 0.5001], ["Y", "1c", 0.5, 0, 0.2109], ["Y", "1d", 0.5, 0.5, 0.7126], ["Co", "1a", 0, 0, 0.7951], ["Ge", "1a", 0, 0, 0.3595], ["Ge", "1a", 0, 0, 0.6539], ["Ge", "1b", 0, 0.5, 0.1553], ["Ge", "1b", 0, 0.5, 0.8643], ["Ge", "1c", 0.5, 0, 0.5561], ["Ge", "1c", 0.5, 0, 0.8632], ["Ge", "1d", 0.5, 0.5, 0.0559], ["Ge", "1d", 0.5, 0.5, 0.3522]], "relaxed_in": "r²SCAN", "starting_structure": "a calculated one from the Alexandria database"}, "values": {"magnetic_order": "antiferromagnetic", "kind_of_order_is_decided_in_this_method": false, "net_moment_μB_per_formula_unit": 0.0, "site_moments_μB": {"Co": [0.42, -0.42]}, "list_of_orders": [{"order": "the ground state's order (spins opposed in all of the Co–Co pairs at 3.97 Å, none at 4.08 Å and all at 16.26 Å)", "energy_meV_per_magnetic_atom": -3.8}, {"order": "spins opposed in all of the Co–Co pairs at 3.97 Å, none at 4.08 Å and none at 16.26 Å", "energy_meV_per_magnetic_atom": -3.7}, {"order": "spins opposed in none of the Co–Co pairs at 3.97 Å, all at 4.08 Å and none at 16.26 Å", "energy_meV_per_magnetic_atom": -2.9}, {"order": "spins opposed in none of the Co–Co pairs at 3.97 Å, all at 4.08 Å and all at 16.26 Å", "energy_meV_per_magnetic_atom": -2.7}, {"order": "no moments", "energy_meV_per_magnetic_atom": 0}]}, "ground_state": {"method": "r²SCAN", "program": "dft", "energy_above_hull_meV_per_atom": 33}, "notes_on_the_results": {"notes": ["By their coarse meshes of k-points, the list's energies can be several meV off.", "The magnetic order is undecided, since the lowest states are too close to rank with confidence. The values are for one of them. Spins are opposed in all of the Co–Co pairs at 3.97 Å and in none at 4.08 Å. The spins form alternating (101) layers, 3.9 Å apart. Only some starts reach its moments, and DFT often gives such a metal moments that the real one lacks, so this one's may not be real.", "This is the lowest state found from 11 collinear starts. The list's distances and energies, per Co, are from rougher runs with fewer k-points, on the structure relaxed from parallel spins. With the full k-points, and relaxed only where that promised a gain, this state lies 3.8 meV per Co below the state without moments. Relaxing this order promised next to no gain, so its structure is the one to which the parallel start relaxed."]}}